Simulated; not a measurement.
{"material": "amorphous Sn₇₅Ga₁₆In₉ oxide", "nominal_atomic_percent": {"Ga": 5.57, "In": 3.13, "O": 65.22, "Sn": 26.09}, "how_its_cells_were_made": "The learned potential PET-MAD-S 1.6 cooled 6 melts of about 100 atoms (starting temperature 3200 to 3600 K) at 71 to 80 K/ps, with its pressure corrected to DFT's, to 45% of their starting temperature, and then to 300 K in a few ps. VASP, in r²SCAN+rVV10 without spin, then relaxed each glass's atoms and volume at 0 K. Springs kept the hot anions from pairing. So fast a quench leaves more disorder than a real glass has, and the composition may really crystallise or unmix.", "cell": "Number 6 of 6. One cell's values scatter about the glass's.", "atoms_in_the_cell": {"Ga": 5, "In": 3, "O": 64, "Sn": 26}, "structure": {"method": "A learned potential's quench, last relaxed in r²SCAN+rVV10 by our DFT code.", "cubic_cell_side_angstrom": 10.773, "positions_angstrom": {"Ga": [[10.55, 9.04, 7.71], [5.04, 8.21, 6.75], [2.75, 2.89, 8.25], [3.24, 2.24, 2.1], [5.89, 0.26, 1.39]], "In": [[10.72, 1.29, 7.68], [2.7, 3.16, 5.15], [8.51, 1.0, 10.74]], "O": [[10.26, 4.18, 7.12], [3.85, 6.49, 1.42], [6.98, 0.98, 5.32], [9.9, 7.94, 3.07], [6.79, 9.95, 2.79], [2.74, 9.47, 5.57], [3.38, 3.73, 3.29], [1.66, 2.84, 1.29], [0.36, 5.06, 9.74], [9.68, 6.95, 0.62], [7.22, 7.36, 9.96], [7.43, 1.41, 1.94], [0.67, 3.29, 4.31], [2.1, 6.6, 4.12], [6.47, 0.53, 7.79], [7.46, 6.99, 4.42], [10.11, 0.33, 3.25], [7.86, 4.23, 5.9], [4.79, 9.03, 10.69], [8.55, 9.6, 4.94], [6.57, 7.64, 1.63], [8.15, 5.43, 2.42], [1.42, 8.59, 0.92], [1.73, 1.74, 6.53], [5.0, 3.61, 5.67], [2.67, 4.25, 7.0], [4.33, 0.66, 2.33], [5.35, 1.1, 10.45], [2.06, 1.26, 3.33], [6.62, 8.69, 7.82], [1.28, 6.45, 7.27], [4.14, 8.74, 3.11], [5.82, 5.13, 0.45], [4.01, 1.56, 7.95], [6.02, 6.35, 6.52], [4.53, 3.11, 1.12], [8.39, 5.19, 8.71], [9.45, 9.78, 0.81], [10.04, 5.7, 4.48], [0.09, 8.48, 5.92], [9.42, 2.26, 9.2], [5.12, 6.49, 8.85], [5.1, 6.2, 3.77], [9.19, 10.27, 7.72], [10.04, 3.9, 1.53], [7.47, 3.03, 0.04], [5.79, 9.14, 5.35], [10.49, 7.75, 9.03], [9.23, 2.05, 6.42], [1.17, 6.09, 1.68], [8.96, 2.62, 3.58], [3.6, 7.11, 6.65], [6.39, 3.13, 8.19], [7.19, 10.15, 10.61], [10.36, 1.48, 0.79], [6.28, 3.84, 3.24], [1.14, 10.28, 7.96], [2.64, 6.84, 9.74], [8.89, 7.12, 6.98], [1.3, 2.27, 9.15], [1.67, 9.31, 3.31], [4.18, 9.6, 7.87], [3.82, 4.03, 9.31], [4.03, 0.95, 5.38]], "Sn": [[7.49, 10.1, 6.55], [2.86, 0.1, 7.01], [8.09, 0.53, 3.69], [5.25, 7.08, 0.02], [7.86, 3.55, 1.97], [0.86, 6.96, 10.59], [0.28, 3.18, 10.59], [10.28, 5.93, 8.03], [0.06, 9.51, 2.19], [8.36, 3.36, 7.82], [3.27, 5.8, 8.18], [5.54, 1.93, 6.55], [3.32, 10.48, 3.84], [0.24, 2.16, 2.68], [5.53, 3.27, 10.16], [9.71, 3.76, 5.19], [10.06, 5.9, 2.37], [9.25, 7.6, 4.98], [8.16, 8.3, 0.6], [6.31, 5.1, 4.96], [5.54, 10.2, 9.27], [2.52, 7.57, 2.46], [7.13, 6.67, 8.11], [6.04, 8.14, 3.55], [4.74, 4.82, 2.25], [1.9, 7.61, 5.74]]}}, "density": {"method": "The volume that VASP's r²SCAN+rVV10 gave after the learned potential's quench.", "known_error": "It was 4% from the measured density (root mean square) in 45 oxide glasses and dense films.", "g_per_cm3": 6.38}, "thermal_conductivity": {"method": "Calculated by the harmonic theory of Allen and Feldman, in r²SCAN+rVV10 without spin, by our plane-wave PAW DFT code. That relaxed the cell's atoms again at its volume, to 0.003 eV/Å, and found its force constants by perturbation theory, at 500 eV and Γ. They were interpolated to 4×4×4 wavevectors, with the long-ranged forces of the Born charges. A mode's diffusivity sums its couplings to the others by the heat flux, and we gave that sum's delta function a Gaussian's standard deviation of 1.1 meV, which is four spacings of the lower half of the modes. The modes have Bose–Einstein statistics, and the structure is frozen at every temperature. Anharmonicity, the long free paths of sound waves, any electrons' heat and a film's interfaces are left out.", "known_error": "It usually reads low, and it failed its check on films. For about 55 bulk oxide glasses at room temperature, it gave a median 0.8 of the measured value, and 0.65 to 1.1 for eight in ten. About a quarter of those were measured as diffusivities, which we multiplied by our own heat capacities. For 19 oxide and nitride films the median was 0.8 too, but that range was 0.5 to 1.6, and it predicted the changes between one laboratory's films no better than assuming none. In–Zn and In–Ga–Zn oxides read 0.45 to 0.75, and no oxide of Hf or Zr could be checked. Other temperatures are nearly unchecked, and the cold values can be much lower still, as Si₃N₄'s was at 100 K.", "at_300_k_w_per_m_k": 0.828, "along_x_y_and_z_at_300_k_w_per_m_k": [0.83, 0.793, 0.861], "by_temperature_w_per_m_k": {"100 K": 0.437, "150 K": 0.589, "200 K": 0.697, "250 K": 0.774, "300 K": 0.828, "400 K": 0.895, "500 K": 0.932, "600 K": 0.954}}, "dielectric_response": {"method": "Perturbation theory in r²SCAN+rVV10 by our DFT code, on a shifted 2×2×2 mesh, with the ions' part from the harmonic modes at Γ. One soft mode can dominate that part in a cell.", "known_error": "These weren't themselves checked against measurements. In 356 oxide cells both constants were a median 2% above those of a method in VASP, whose static constant erred by about 25% against measured oxides. That one was 1.6 to 1.8 times too high for five of nine films with much La or Zr, and only 0.4 to 0.6 of the four highest measured constants, those of Nb₂O₅, SrTa₂O₆, LaLuO₃ and a bismuth borate.", "electronic_dielectric_constant": 4.18, "static_dielectric_constant": 12.8, "mean_born_charges_e": {"Ga": 3.03, "In": 3.41, "O": -2.07, "Sn": 4.11}}, "run_times": ["r²SCAN+rVV10 relaxation, perturbation theory with a field and Allen–Feldman sums in our DFT code (98 atoms): 667 s on 16 vCPUs (AMD EPYC)."]}